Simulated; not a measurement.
{"formula": "Rb2TlSbCl6", "space_group": "P2_1/c", "property": "orbital make-up of the electronic states", "method": {"name": "r²SCAN+rVV10, with Löwdin's projections of the states", "program": "our DFT code", "known_error": "In our tests on 61 crystals, our DFT code and VASP agreed within 0.05 eV on a centre and 1 point on a share nine times in ten, but another choice of orbitals often changes a share by 10 to 60% of itself, and typically moves a centre by 0.1 eV, or by 0.3 for an early metal's d and 0.7 for a metal's p."}, "notes": ["Our DFT code projects the states on free atoms' orbitals, made orthogonal by Löwdin's method, and our own script averages over energy, so counts and shares are approximate.", "A shell's centre is the mean energy of the middle 80% of its filled states, over all its element's atoms, and its marks are the means around their 10% and 90% points. Its count includes its share of the bonds, so a formally empty shell has one too.", "Energies are from the valence-band top, and states are counted down to −17 eV. A shell may have gaps between its marks, so its centre is a mean and needn't be a level. Weight in a distant band can pull a mark far out, and the centre too.", "The shares of the highest filled and the lowest empty state are means over any states that are degenerate with them. Those within 0.3 eV can differ, since a flatter band nearby can outweigh that state.", "The rest of the states lies in shells that aren't named, such as most elements' outer s, or in no orbital, as between the atoms. Most metals' empty p shells aren't projected on, so their neighbours' counts and shares take in part of that weight.", "These states are calculated without spin–orbit coupling, which would split Rb 4p, Sb 5p and Tl 6p.", "The remaining notes are on the crystal's structure and ground state.", "Without spin–orbit coupling, the gap in r²SCAN+rVV10 of a halide of Tl or Pb is typically about 10% too narrow.", "With spin–orbit coupling a gap in r²SCAN+rVV10 is usually too narrow, so it needn't be nearer the real one than the gap without."], "structure": {"cell": {"a": 7.318, "b": 8.161, "c": 12.877, "beta": 122.85}, "sites": [["Rb", "4e", 0.2132, 0.0871, 0.7506], ["Tl", "2a", 0, 0, 0], ["Sb", "2d", 0.5, 0, 0.5], ["Cl", "4e", 0.1504, 0.1684, 0.4512], ["Cl", "4e", 0.281, 0.7181, 0.4403], ["Cl", "4e", 0.3836, 0.039, 0.2678]], "relaxed_in": "r²SCAN+rVV10", "starting_structure": "a calculated one from the Alexandria database"}, "values": {"filled_shells": {"Rb 4p": {"electrons_per_atom": 6.0, "centre_eV": -10.32, "lower_mark_eV": -10.4, "upper_mark_eV": -10.3}, "Tl 6s": {"electrons_per_atom": 1.9, "centre_eV": -4.08, "lower_mark_eV": -5.7, "upper_mark_eV": -1.3}, "Tl 6p": {"electrons_per_atom": 0.8, "centre_eV": null, "lower_mark_eV": null, "upper_mark_eV": -2.1}, "Sb 5s": {"electrons_per_atom": 1.9, "centre_eV": -7.76, "lower_mark_eV": -12.6, "upper_mark_eV": -0.8}, "Sb 5p": {"electrons_per_atom": 1.9, "centre_eV": null, "lower_mark_eV": null, "upper_mark_eV": -4.0}, "Cl 3p": {"electrons_per_atom": 5.5, "centre_eV": -2.96, "lower_mark_eV": -4.7, "upper_mark_eV": -2.0}}, "shares_within_0.3_eV_of_the_valence_band_top_percent": {"Cl 3p": 62, "Sb 5s": 17, "Tl 6s": 17, "Tl 6p": 2, "Sb 5p": 1, "the rest": 1}, "shares_within_0.3_eV_of_the_conduction_band_bottom_percent": {"Sb 5p": 45, "Tl 6p": 29, "Cl 3p": 13, "the rest": 13}, "shares_of_the_highest_filled_state_percent": {"Cl 3p": 64, "Tl 6s": 18, "Sb 5s": 17, "the rest": 1}, "shares_of_the_lowest_empty_state_percent": {"Sb 5p": 45, "Tl 6p": 34, "Cl 3p": 10, "the rest": 11}}, "ground_state": {"method": "r²SCAN+rVV10", "program": "our DFT code", "energy_above_hull_meV_per_atom": 25, "magnetic_order": "none"}, "notes_on_the_results": {"notes": ["Part of Tl 6p lies far down, among the s bands, which pull its lower mark down to −15.4 eV, and can pull its centre too, which comes out at −6.12 eV, so neither is given as a value.", "Part of Sb 5p lies far down, among the s bands, which pull its lower mark down to −15.3 eV, and can pull its centre too, which comes out at −5.95 eV, so neither is given as a value.", "The highest energy at which Rb 4p holds most of the states is −10.23 eV, and the next band begins 0.90 eV above that."]}, "run_times": {"this_property": ["Our DFT code, r²SCAN+rVV10 single point with density of states (20 atoms, 36 k-points, 280-point k-mesh for the density of states): 59 s on 16 vCPUs (Intel Xeon)."]}}